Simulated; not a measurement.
{"formula": "ZnInGaO4", "crystal": "ordered InGaZnO4", "space_group": "R3m", "property": "how much a point defect lowers the lattice thermal conductivity", "of": {"defect": "Hf on Ga's site", "site": "3a (0, 0, 0.4313)", "charge": 1, "unpaired_electrons": 0, "guest's_distance_from_that_site_in_r²SCAN_Å": 0.01, "masses_amu": {"Hf": 178.5, "Ga": 69.7}, "1e20_per_cm3_as_percent_of_the_atoms": 0.12}, "series": ["Defects on Ga's site in ordered InGaZnO4, at a charge of +1, as scatterers of heat", "Hf on Ga's site in ordered InGaZnO4, at each charge, as a scatterer of heat", "Hf on Ga's site in different crystals, at a charge of +1, as a scatterer of heat"], "method": {"programs": "VASP 6.6.1 for the forces, phono3py 4.13 for three-phonon scattering and the Boltzmann equation, FourPhonon 1.3 for four-phonon scattering, and our own scripts for the sum over the three lowest branches, isotope scattering (by Tamura's formula), relaxations, force constants and T-matrix", "steps": ["The defect's spin and starting structure were taken from a separate search of ours in VASP, among several structures. By that search's energies in r²SCAN, set against HSE06's band edges, this is its stable charge for Fermi levels from 0 to 3 eV above the valence-band top, in a gap of 3.03 eV.", "It was relaxed in r²SCAN in supercells of 63 and 175 sites, and from r²SCAN's structure in HSE06 and in PBEsol in 63, each at that method's own lattice constants, in a uniform background charge. Its distances and stretching constants are given for the large supercell in r²SCAN, and for the small one in the other two.", "In each of those, force constants were calculated for the guest and its first neighbours, and for any far-moved or spin-bearing atoms and their neighbours, by moves of ±0.02 Å, with symmetry used for equivalent atoms. In r²SCAN's small supercell that was done for the nearest 15 atoms, out to about the second neighbours, and every method takes the outer ones' part from there. HSE06 and PBEsol take the change from the small supercell to the large one from r²SCAN. Further out, to about 9 Å, the change in the force constants comes from the defect's strain and the pure crystal's third-order constants.", "Each phonon's rate of scattering is the T-matrix's, which holds to all orders for one defect in an endless crystal (after Mingo and others, 2010). It's averaged over the defect's orientations, multiplied by the concentration, and added to the phonon's other rates. A rate that is given for a frequency is a weighted mean over the phonons within about 12% of it, each scaled to it as the fourth power (or within about 20% and as the square, for the pure crystal's). So near a sharp resonance it can be far from the rate at that very frequency. Mass and bonds interfere, so their separate parts don't add up to the whole. A resonance here is a frequency at which one scattering channel's phase shift rises through an odd multiple of π/2, where that channel scatters as strongly as it can. It may be sharp or very broad, and is counted only if the shift goes on by at least 0.1π before it falls back. The shifts are found with the crystal's spectrum smoothed over about 0.2% of its highest frequency, so a resonance that needs a sharper feature of that spectrum, such as a flat band's edge, isn't counted. In 200 tests on coarser grids of frequencies and wavevectors, 96% gave the same result within 3%. In the others the lowest resonance moved by up to 60%, or was found on only one grid.", "The pure crystal was relaxed in each method, at 0 K and with no thermal expansion. HSE06's was relaxed in r²SCAN with the hybrid's change in the forces and stress added, as found in a supercell of 63 atoms.", "Its harmonic force constants come from moving each atom by ±0.02 Å, in r²SCAN in a supercell of 224 atoms. HSE06's and PBEsol's are those, plus the method's own difference from r²SCAN in 63 atoms. Each supercell has one k-point, away from Γ, and a cutoff of 420 eV. The dipoles' long-range part has VASP's Born charges in PBEsol, and the electronic permittivity in r²SCAN from our DFT code. It's multiplied by 1.07 in HSE06 and 0.89 in PBEsol, as fitted to their distant force constants.", "Its third- and fourth-order constants were fitted to the forces in small, randomly shaken supercells, in r²SCAN and in PBEsol. HSE06 has no fit of its own. It takes r²SCAN's, with the third order multiplied by 0.97, the ratio of the two methods' cubic forces in one shaken supercell.", "The conductivity is the lattice's alone, with three-phonon, four-phonon and natural isotope scattering, and is a mean over directions unless one is named. Relaxation times were summed over a mesh of 4,761 wavevectors, except in the three lowest branches, which our own script summed over 6,000 distinct ones that crowd towards Γ. There the three- and four-phonon rates are interpolated, with the three-phonon ones near Γ calculated on meshes two and four times as fine. For longer waves than were calculated, both are taken to fall as the square of the frequency. What the full solution of the Boltzmann equation adds to the relaxation times' result was taken from a mesh of 729 wavevectors, and the tunnelling between branches was added."], "known_error": "This method missed our pass mark against measurements at 300 K. For 11 impurities that give few free carriers, r²SCAN's added thermal resistivity is typically off by a factor of 1.6, either way, where the mark was 1.5. The worst three are off by 2.5 to 3, and the conductivity itself typically by 22%. Of 21 pairs of their samples that differ clearly, 15 are in the right order. A twelfth impurity gave no result. No oxide is in that check. It's much worse for dopants that give free carriers. For five in Si, 3C-SiC and GaN, the measured added resistivity is typically four times r²SCAN's, and can be far more, probably because the carriers' own scattering is left out. So these values aren't those of a crystal with that many free carriers. The change in the force constants is cut off beyond the nearest atoms, in every method alike. Against r²SCAN's own forces for a frozen sound wave, on ten dopants, that put the bonds' part of the scattering off by about 10% in the middle of the acoustic band, and by a typical factor of 1.5 (2.7 at worst) at the lowest frequencies tested, either way. Against published calculations of 12 defects, r²SCAN's added resistivity is within 40% for nine. For three shallow dopants it's about two to four times smaller than theirs, which we haven't explained."}, "results": {"r²SCAN": {"mean_conductivity_at_300_K_without_free_carriers_W_per_m_K": {"pure": 24.6, "1e17 per cm³": 24.6, "1e18 per cm³": 24.6, "1e19 per cm³": 24.1, "1e20 per cm³": 21.1, "1e21 per cm³": 12.8}, "defects_per_cm3_that_lower_it_by": {"a tenth": 6.1e+19, "half": "over 1e21"}, "with_1e20_defects_per_cm3": {"fall_at_300_K_percent": 15, "added_thermal_resistivity_at_300_K_m_K_per_kW": 6.9, "conductivity_at_300_K_with_part_of_the_scattering_W_per_m_K": {"the change of mass alone": 21.7, "the change of the bonds alone": 23.8}, "other_conductivities_W_per_m_K": {"across c, at 300 K": {"pure": 27.8, "with_defects": 23.4}, "along c, at 300 K": {"pure": 18.2, "with_defects": 16.4}, "at 200 K": {"pure": 43.5, "with_defects": 34.1}, "at 400 K": {"pure": 17.2, "with_defects": 15.3}, "at 600 K": {"pure": 10.6, "with_defects": 9.87}, "with boundaries that limit free paths to 20 nm, at 300 K": {"pure": 5.76, "with_defects": 5.13}, "with boundaries that limit free paths to 100 nm, at 300 K": {"pure": 10.4, "with_defects": 8.73}, "with boundaries that limit free paths to 1000 nm, at 300 K": {"pure": 17.0, "with_defects": 14.0}}, "below_which_half_of_the_heat_is_carried_by_relaxation_times_at_300_K": {"frequency_THz": {"pure": 1.7}, "free_path_nm": {"pure": 180}}, "mean_scattering_rates_of_phonons_at_300_K_per_ns": {"0.5 THz": {"by_the_defects": 0.02, "by_their_mass_alone": 0.015, "by_their_bonds_alone": 0.0041, "in_the_pure_crystal": 1.8}, "1 THz": {"by_the_defects": 0.38, "by_their_mass_alone": 0.27, "by_their_bonds_alone": 0.064, "in_the_pure_crystal": 8.0}, "1.5 THz": {"by_the_defects": 2.9, "by_their_mass_alone": 1.8, "by_their_bonds_alone": 0.34, "in_the_pure_crystal": 21}, "2 THz": {"by_the_defects": 12, "by_their_mass_alone": 6.3, "by_their_bonds_alone": 1.2, "in_the_pure_crystal": 37}, "3 THz": {"by_the_defects": 52, "by_their_mass_alone": 14, "by_their_bonds_alone": 36, "in_the_pure_crystal": 130}, "4 THz": {"by_the_defects": 38, "by_their_mass_alone": 43, "by_their_bonds_alone": 22, "in_the_pure_crystal": 170}}}, "lowest_resonance": {"frequency_THz": 3.0}, "the_guest's_neighbours": [{"to": "3 O", "distance_Å": 1.98, "stretching_constant_eV_per_Å2": 15.5}, {"to": "2 O", "distance_Å": 2.05, "stretching_constant_eV_per_Å2": 8.0}], "Ga's_neighbours_in_the_pure_crystal": [{"to": "3 O", "distance_Å": 1.92, "stretching_constant_eV_per_Å2": 7.7}, {"to": "1 O", "distance_Å": 1.95, "stretching_constant_eV_per_Å2": 5.6}, {"to": "1 O", "distance_Å": 1.97, "stretching_constant_eV_per_Å2": 5.3}], "principal_stiffnesses_against_moving_that_atom_alone_eV_per_Å2": {"Hf": [25.0, 34.3, 34.3], "Ga in the pure crystal": [17.6, 20.7, 20.7]}}, "HSE06": {"mean_conductivity_at_300_K_without_free_carriers_W_per_m_K": {"pure": 25.5, "1e17 per cm³": 25.5, "1e18 per cm³": 25.4, "1e19 per cm³": 25.0, "1e20 per cm³": 21.8, "1e21 per cm³": 13.4}, "defects_per_cm3_that_lower_it_by": {"a tenth": 6.1e+19, "half": "over 1e21"}, "with_1e20_defects_per_cm3": {"fall_at_300_K_percent": 14, "added_thermal_resistivity_at_300_K_m_K_per_kW": 6.6, "conductivity_at_300_K_with_part_of_the_scattering_W_per_m_K": {"the change of mass alone": 22.3, "the change of the bonds alone": 24.7}, "other_conductivities_W_per_m_K": {"across c, at 300 K": {"pure": 28.7, "with_defects": 24.1}, "along c, at 300 K": {"pure": 19.1, "with_defects": 17.2}, "at 200 K": {"pure": 44.8, "with_defects": 35.1}, "at 400 K": {"pure": 17.8, "with_defects": 15.8}, "at 600 K": {"pure": 11.0, "with_defects": 10.2}, "with boundaries that limit free paths to 20 nm, at 300 K": {"pure": 5.88, "with_defects": 5.24}, "with boundaries that limit free paths to 100 nm, at 300 K": {"pure": 10.7, "with_defects": 8.95}, "with boundaries that limit free paths to 1000 nm, at 300 K": {"pure": 17.4, "with_defects": 14.3}}, "below_which_half_of_the_heat_is_carried_by_relaxation_times_at_300_K": {"frequency_THz": {"pure": 1.7}, "free_path_nm": {"pure": 180}}, "mean_scattering_rates_of_phonons_at_300_K_per_ns": {"0.5 THz": {"by_the_defects": 0.018, "by_their_mass_alone": 0.014, "by_their_bonds_alone": 0.0039, "in_the_pure_crystal": 1.7}, "1 THz": {"by_the_defects": 0.34, "by_their_mass_alone": 0.25, "by_their_bonds_alone": 0.059, "in_the_pure_crystal": 8.2}, "1.5 THz": {"by_the_defects": 2.5, "by_their_mass_alone": 1.7, "by_their_bonds_alone": 0.3, "in_the_pure_crystal": 20}, "2 THz": {"by_the_defects": 9.6, "by_their_mass_alone": 5.8, "by_their_bonds_alone": 1.0, "in_the_pure_crystal": 35}, "3 THz": {"by_the_defects": 45, "by_their_mass_alone": 12, "by_their_bonds_alone": 31, "in_the_pure_crystal": 120}, "4 THz": {"by_the_defects": 41, "by_their_mass_alone": 44, "by_their_bonds_alone": 18, "in_the_pure_crystal": 170}}}, "lowest_resonance": {"frequency_THz": 3.1}, "the_guest's_neighbours": [{"to": "3 O", "distance_Å": 1.97, "stretching_constant_eV_per_Å2": 15.8}, {"to": "2 O", "distance_Å": 2.04, "stretching_constant_eV_per_Å2": 8.1}], "Ga's_neighbours_in_the_pure_crystal": [{"to": "3 O", "distance_Å": 1.91, "stretching_constant_eV_per_Å2": 7.0}, {"to": "2 O", "distance_Å": 1.96, "stretching_constant_eV_per_Å2": 4.8}], "principal_stiffnesses_against_moving_that_atom_alone_eV_per_Å2": {"Hf": [25.7, 34.9, 34.9], "Ga in the pure crystal": [17.0, 20.2, 20.2]}}, "PBEsol": {"mean_conductivity_at_300_K_without_free_carriers_W_per_m_K": {"pure": 23.3, "1e17 per cm³": 23.3, "1e18 per cm³": 23.3, "1e19 per cm³": 22.9, "1e20 per cm³": 20.0, "1e21 per cm³": 12.3}, "defects_per_cm3_that_lower_it_by": {"a tenth": 6.4e+19, "half": "over 1e21"}, "with_1e20_defects_per_cm3": {"fall_at_300_K_percent": 14, "added_thermal_resistivity_at_300_K_m_K_per_kW": 7.0, "conductivity_at_300_K_with_part_of_the_scattering_W_per_m_K": {"the change of mass alone": 20.6, "the change of the bonds alone": 22.5}, "other_conductivities_W_per_m_K": {"across c, at 300 K": {"pure": 26.2, "with_defects": 22.2}, "along c, at 300 K": {"pure": 17.5, "with_defects": 15.7}, "at 200 K": {"pure": 41.0, "with_defects": 32.4}, "at 400 K": {"pure": 16.3, "with_defects": 14.6}, "at 600 K": {"pure": 10.2, "with_defects": 9.48}, "with boundaries that limit free paths to 20 nm, at 300 K": {"pure": 5.48, "with_defects": 4.89}, "with boundaries that limit free paths to 100 nm, at 300 K": {"pure": 9.81, "with_defects": 8.3}, "with boundaries that limit free paths to 1000 nm, at 300 K": {"pure": 16.0, "with_defects": 13.3}}, "below_which_half_of_the_heat_is_carried_by_relaxation_times_at_300_K": {"frequency_THz": {"pure": 1.6}, "free_path_nm": {"pure": 190}}, "mean_scattering_rates_of_phonons_at_300_K_per_ns": {"0.5 THz": {"by_the_defects": 0.022, "by_their_mass_alone": 0.016, "by_their_bonds_alone": 0.0047, "in_the_pure_crystal": 1.9}, "1 THz": {"by_the_defects": 0.42, "by_their_mass_alone": 0.3, "by_their_bonds_alone": 0.071, "in_the_pure_crystal": 8.4}, "1.5 THz": {"by_the_defects": 3.1, "by_their_mass_alone": 2.0, "by_their_bonds_alone": 0.37, "in_the_pure_crystal": 22}, "2 THz": {"by_the_defects": 14, "by_their_mass_alone": 7.1, "by_their_bonds_alone": 1.4, "in_the_pure_crystal": 40}, "3 THz": {"by_the_defects": 51, "by_their_mass_alone": 20, "in_the_pure_crystal": 120}, "4 THz": {"by_the_defects": 35, "by_their_mass_alone": 38, "by_their_bonds_alone": 32, "in_the_pure_crystal": 190}}}, "lowest_resonance": {"frequency_THz": 2.9}, "the_guest's_neighbours": [{"to": "3 O", "distance_Å": 1.97, "stretching_constant_eV_per_Å2": 15.7}, {"to": "2 O", "distance_Å": 2.05, "stretching_constant_eV_per_Å2": 7.8}], "Ga's_neighbours_in_the_pure_crystal": [{"to": "3 O", "distance_Å": 1.91, "stretching_constant_eV_per_Å2": 6.9}, {"to": "1 O", "distance_Å": 1.96, "stretching_constant_eV_per_Å2": 5.1}, {"to": "1 O", "distance_Å": 1.97, "stretching_constant_eV_per_Å2": 4.8}], "principal_stiffnesses_against_moving_that_atom_alone_eV_per_Å2": {"Hf": [23.8, 33.3, 33.3], "Ga in the pure crystal": [16.3, 19.0, 19.0]}}}, "structure": {"host": {"cell_in_Å": {"r²SCAN": {"a": 3.317, "c": 25.809}, "HSE06": {"a": 3.313, "c": 25.837}, "PBEsol": {"a": 3.317, "c": 25.791}}, "sites_in_r²SCAN": [["Zn", "3a", 0.0, 0.0, -0.0004], ["In", "3a", 0.0, 0.0, 0.2153], ["Ga", "3a", 0.0, 0.0, 0.4313], ["O", "3a", 0.0, 0.0, 0.0973], ["O", "3a", 0.0, 0.0, 0.3548], ["O", "3a", 0.0, 0.0, 0.507], ["O", "3a", 0.0, 0.0, 0.9232]], "starting_structure": "a calculated one from the Materials Project"}, "the_guest's_place_in_r²SCAN_as_fractions_of_the_cell": [0.0, 0.0, 0.431], "nearby_atoms_in_r²SCAN_in_Å_from_the_guest_with_x_along_a_and_y_in_the_plane_of_a_and_b": [["Hf", 0.0, 0.0, 0.0], ["O", -1.71, 0.99, 0.01], ["O", 0.0, -1.98, 0.01], ["O", 1.71, 0.99, 0.01], ["O", 0.0, 0.0, 2.05], ["O", 0.0, 0.0, -2.06], ["Zn", -1.71, 0.99, -2.59], ["Zn", 0.0, -1.97, -2.59], ["Zn", 1.71, 0.99, -2.59], ["Ga", 1.69, -2.92, 0.02], ["Ga", 1.68, 2.93, 0.02], ["Ga", -1.68, 2.93, 0.02], ["Ga", 3.38, -0.01, 0.02], ["Ga", -3.38, -0.01, 0.02], ["Ga", -1.69, -2.92, 0.02]]}, "notes": {"on all the methods": ["These values are for this defect alone, spread at random, with no clusters or precipitates. The higher concentrations may be far more than the crystal can dissolve.", "A charged defect comes with free carriers or with other defects that balance its charge, and their own scattering is left out, as is any heat that carriers conduct. For a shallow dopant, the free carriers can scatter more than the dopant does.", "The charge's pull on the ions is included only within the supercell. In 16 tests in r²SCAN, carrying it on to 11 Å by Coulomb's law typically raised the added resistivity by about 10% (from −4 to +21%), so it's probably a little low here, unless other charges screen that pull. The rates at the lowest frequencies typically rose by half, and at most nearly threefold, while some others fell. In 56 more tests it moved the lowest resonance by over 10% in about a tenth, and at most by a factor of two.", "In r²SCAN the defect has less symmetry in the small supercell than in the large one. So where HSE06 and PBEsol split neighbours or stiffnesses that are alike in r²SCAN, that's probably their small supercell's doing.", "Spin–orbit coupling is left out.", "In r²SCAN, the added resistivity at 1e20 per cm³ changes by 0.12% without the finest mesh of wavevectors, by relaxation times, and by 1.4% if the second neighbours' own force constants come from the strain alone.", "The real material's atoms are disordered, which scatters phonons strongly. This ordered model conducts much better, so a defect lowers its conductivity by a larger share.", "The pure crystal's own force constants and scattering rates were calculated once beforehand, in 1,491 core-hours, which the runs below leave out.", "VASP prints its BRMIX warning once in a charged cell's first, rough run, since that starts from neutral atoms' density. That one is harmless."]}, "run_times": ["r²SCAN relaxation in VASP (63 atoms): 845 s on 16 vCPUs (AMD EPYC).", "r²SCAN force constants in VASP, 2 runs (63 atoms): 3,295 to 3,644 s each on 16 vCPUs (AMD EPYC).", "the change in the force constants, and the supercell's stability, 4 runs: 1 to 2 s each on 4 vCPUs (AMD EPYC, Intel Xeon).", "r²SCAN relaxation in VASP (175 atoms): 2,130 s on 32 vCPUs (AMD EPYC).", "r²SCAN force constants in VASP, 4 runs (175 atoms): 2,591 to 3,158 s each on 32 vCPUs (AMD EPYC).", "the T-matrix, and the Boltzmann equation in phono3py, 3 runs: 213 to 293 s each on 16 vCPUs (AMD EPYC, Intel Xeon).", "the scattering's phase shifts, for any resonances, 3 runs: 62 to 92 s each on 16 vCPUs (AMD EPYC, Intel Xeon).", "HSE06 relaxation in VASP (63 atoms): 945 s on 16 vCPUs (AMD EPYC).", "HSE06 force constants in VASP, 5 runs (63 atoms): 1,679 to 2,440 s each on 16 vCPUs (AMD EPYC, Intel Xeon).", "PBEsol relaxation in VASP (63 atoms): 145 s on 16 vCPUs (AMD EPYC).", "PBEsol force constants in VASP (63 atoms): 1,562 s on 16 vCPUs (AMD EPYC)."]}